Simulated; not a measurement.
{"formula": "Dy2CdTe4", "space_group": "Fd-3m", "property": "refractive index and optical absorption", "method": {"name": "r²SCAN+rVV10 by independent particles, moved to HSE06's gap, without excitons, local fields, phonons or spin–orbit coupling", "program": "our DFT code"}, "notes": ["The remaining notes are on the crystal's structure and ground state.", "Dy is calculated as trivalent, with its 4f electrons held in the core, so their moment and levels are left out. Its PAW file is pslibrary's, regenerated with an added f projector that was set by agreement with VASP.", "Without spin–orbit coupling, a narrow gap in r²SCAN+rVV10 of a compound of Sb, Te, Hg or Tl can be too wide as well as too narrow."], "caution": "Some of these results are doubtful; see the notes after them.", "values": {"refractive_index_at_long_wavelengths": 2.85, "electronic_permittivity": 8.11, "refractive_index_at_589_nm": 3.3, "abbe_number": null, "onset_of_direct_absorption_at_1_per_μm_eV": 1.95, "onset_above_band_gap_eV": 1.36, "onset_of_direct_absorption_at_10_per_μm_eV": 2.6, "direct_absorption_at_589_nm_per_μm": 1.6, "efficiency_of_an_ideal_solar_cell_0.5_μm_thick_by_direct_absorption_percent": 10.7}, "structure": {"origin_choice": 2, "cell": {"a": 12.503}, "sites": [["Dy", "16c", 0, 0, 0], ["Cd", "8b", 0.375, 0.375, 0.375], ["Te", "32e", 0.2447, 0.2447, 0.2447]], "relaxed_in": "r²SCAN+rVV10", "starting_structure": "a calculated one from the Materials Project"}, "ground_state": {"method": "r²SCAN+rVV10", "program": "our DFT code", "energy_above_hull_meV_per_atom": 22, "magnetic_order_without_4f_moments": "none"}, "notes_on_the_results": {"notes": ["Every transition is moved up by 0.31 eV, which makes the least direct gap 0.59 eV, as in HSE06. That is also its band gap.", "The transition across r²SCAN+rVV10's least direct gap, at Γ, is weak: its Kane energy 2|p|²/m is 0.90 eV, as a mean over polarisations. That is summed over the 3 transitions within about 0.03 eV of the lowest. The first transition at that point whose mean Kane energy is 1 eV or more lies 1.69 eV higher.", "Direct absorption that is under 1 per μm, but can still matter in a thick piece, begins at the least direct gap of 0.59 eV.", "Up to 8 eV, the mean ε₂, smoothed, has peaks of 0.61 at 0.8 eV, 14 at 3.1 eV, 8.7 at 3.9 eV and 9.9 at 6.0 eV.", "Light of 589 nm lies above the direct gap, so the index there is the real part of a complex one, which we haven't tested and which can change fast with the wavelength. The index rises by 0.5970 from 656 to 486 nm, for an Abbe number of 3.9, which doesn't count, since the crystal absorbs at or near those wavelengths.", "Sunlight (AM1.5G) offers 62.7 mA/cm² above the band gap of 0.59 eV, of which a film 500 nm thick on a mirror, with no reflection at its front, absorbs 37.5. With only the radiative loss of a perfect absorber with that gap, a film's efficiency would be 10.7%. That is as uncertain as the absorption near the edge.", "The shift exceeds the gap that it corrects, so the strength of the absorption near the edge is uncertain. If p, d or f levels of Te form a band edge, spin–orbit coupling mixes them, which can brighten a weak or forbidden transition, though not one that parity forbids. The 4f electrons of Dy are held in the core, so every transition from or to them is missing, and the real crystal can absorb light below these onsets.", "Spin–orbit coupling, which is left out, may take much of so narrow a gap or invert it, which would make this spectrum's edge false.", "The onsets share the error of HSE06's gap. We have no test on a narrow gap among heavy atoms with 4f electrons in the core, and in our tests on 56 compounds of Tl, Pb or Bi, HSE06 without spin–orbit coupling missed the measured gap by 0.5 eV on average, and was usually too wide.", "The remaining notes are on the crystal's structure and ground state.", "A further run in VASP shows that spin–orbit coupling may open, close or invert a gap in the ground state."], "on_the_method": {"known_error": "We have no test with 4f electrons held in the core, and in our tests on 54 other crystals with direct gaps over 1.2 eV, it missed the refractive index measured below the gap by 3% on average."}}, "run_times": {"this_property": ["Our DFT code, HSE06 single point with band energies, 2 runs (14 atoms, 3×3×3 k-mesh): 80 s (bands at 1 k-point) and 1.9 min (bands at 2 k-points) on 16 vCPUs (AMD EPYC).", "Our DFT code, r²SCAN+rVV10 single point with independent-particle optics, 2 runs (14 atoms, 4×4×4 k-mesh): 42 s (1 k-point for the optics, 40 empty bands) and 5.2 min (104 empty bands) on 4 vCPUs (AMD EPYC).", "Together these used 76 vCPU-minutes."]}}